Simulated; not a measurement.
{"fragment": "cyclo[CH2CH2CH2CH2CH2]", "formula": "C5H10", "face": "Ru(10-11)", "about": "Part of a network of reactions for the thermal atomic layer deposition of Ru on itself. The slab was cut from the crystal at rev-vdW-DF2's lattice (a = 2.711, c = 4.276 Å), and is 6.5 Å thick, with its lowest 50% of atoms held. In rev-vdW-DF2 its surface energy is 10% above that of the lowest face that was tried, (0001). In rev-vdW-DF2's tests of this slab with Cl, CO and an adatom, a finer k-mesh than the energies' moved an energy of adsorption by up to 0.02 eV (1.0%), a wider cell (where the site was the same) by 0.008 eV (0.4%), and more held layers by 0.09 eV (4.8%), where the percentages are of those energies' mean size.", "method": "Plane-wave PAW DFT. rev-vdW-DF2 made the structures and vibrations, from starts that learned potentials proposed, and r²SCAN+rVV10, optB88-vdW and RPBE are single points on those structures. optB88-vdW is close kin to rev-vdW-DF2, so their agreement shows little, and RPBE has no dispersion, so it binds large fragments too weakly. A star marks what is adsorbed. Each fragment is alone in its cell on a clean face, where a film that grows is crowded and rough. Energies are electronic, with no zero-point energy unless they say so. The slab is Ru56, with its lowest 28 atoms held, in a cell of 0.93 nm² by 25 Å, with a dipole correction. Its k-mesh is 2×2 shifted for structures and 3×3 for energies, which are extrapolated from a Gaussian smearing of 0.2 eV. Each energy had a search for lower electronic states. rev-vdW-DF2's also tested for a magnet, and the other methods have spin only where it found one. Free molecules and solids were relaxed in rev-vdW-DF2 too, in cells and meshes of their own, and each method has one cutoff for them and the slab. Atoms count as bonded within 1.22 times the sum of their covalent radii plus 0.1 Å, and hollows of different stacking aren't told apart. Wavenumbers are with the slab held still, so by the reduced mass the stretch of a bond to one of its atoms is too low, by up to about half where that atom is much the lighter.", "search": "The learned potential PET-MAD relaxed 112 starts, which were made by docking it at random sites. It then tried 96 changes to the lowest. Another learned potential relaxed 144 more starts. DFT relaxed 5 of the proposed structures.", "known_errors": ["Against 9 binding energies of H, O and small molecules on Ru, Rh and Ir, derived from measurements, the mean absolute error was 0.33 eV (29% of the mean size) in rev-vdW-DF2, 0.49 (43%) in r²SCAN+rVV10, 0.33 (29%) in optB88-vdW and 0.29 (25%) in RPBE. In rev-vdW-DF2, all of them were too strong. RPBE's error is mostly that of NH₃ and two alkanes, which it binds too weakly or not at all. In rev-vdW-DF2, 7 differences between them of over 0.2 eV (0.61 on average) were 25% off, and 100% had the right sign. So rev-vdW-DF2 missed our pass mark (0.2 eV and 25%, with differences under 50% off and 85% right in sign). Trends between faces are barely tested. No measured case had a halogen, a precursor or a large ligand, or was on Mo or a compound.", "A random 75 early fragments were searched again, about three times as hard and from another seed. In rev-vdW-DF2 that found a state over 0.1 eV lower (3% of a mean formation energy) in 6 of them, by at most 0.8 eV. The larger ones among them had had about 50 to 65 starts on PET-MAD, where later ones have 112."], "adsorption_energy_eV": {"reaction": "cyclo[CH2CH2CH2CH2CH2](g) → cyclo[CH2CH2CH2CH2CH2]*", "rev-vdW-DF2": -0.67, "r²SCAN+rVV10": -0.82, "optB88-vdW": -0.75, "RPBE": 0.23, "range": "1.05 eV, 170% of their mean size (0.15 eV without RPBE)", "signs": "differ, but only by RPBE's"}, "formation_energy_eV": {"reaction": "5 CH4(g) → cyclo[CH2CH2CH2CH2CH2]* + 5 H2(g)", "rev-vdW-DF2": 2.79, "r²SCAN+rVV10": 3.11, "optB88-vdW": 2.73, "RPBE": 4.34, "range": "1.61 eV, 50% of their mean size (0.38 eV without RPBE)", "signs": "agree"}, "desorption": {"about": "Whole, by detailed balance with an ideal gas, assuming that every collision sticks with no barrier, on 15 sites a nm². It may react sooner. The adsorbate's atoms vibrate harmonically on a rigid slab, with imaginary modes and those under 50 cm⁻¹ raised to that, which understates the entropy of what is loosely bound.", "°C": [200, 300, 400], "rev-vdW-DF2_zero_point_change_on_adsorbing_eV": -0.06, "free_energy_of_adsorption_at_10_Pa_eV": {"rev-vdW-DF2": [0.46, 0.7, 0.93], "r²SCAN+rVV10": [0.31, 0.55, 0.78], "optB88-vdW": [0.38, 0.61, 0.85]}, "log10_rate_constant_per_s": {"rev-vdW-DF2": [8.9, 10.1, 10.9], "r²SCAN+rVV10": [7.3, 8.7, 9.7], "optB88-vdW": [8.0, 9.3, 10.2], "range": [1.6, 1.4, 1.2]}, "unbound_at_this_structure_or_too_weakly_bound_for_a_rate_in": ["RPBE"]}, "in_rev-vdW-DF2": {"bonded": "no bond to the slab", "bonds_to_the_slab_Å": "none, and the nearest contact is 2.09 Å", "own_bonds_Å": {"C1–C4": 1.54, "C4–C7": 1.55, "C7–C10": 1.54, "C1–C13": 1.53, "C10–C13": 1.53}, "bader_charge_e": 0.01, "bader_charges_e": {"C1": 0.04, "C4": 0.03, "C7": 0.03, "C10": 0.04, "C13": 0.04}, "work_function_eV": {"clean": 5.2, "with_it": 4.45}, "largest_move_of_a_slab_atom_Å": 0.02, "wavenumbers_cm-1": "33 34 57 72 83 107 143 273 518 589 724 765 826 873 881 895 902 931 1011 1029 1108 1136 1147 1173 1212 1218 1228 1265 1295 1298 1343 1351 1421 1421 1441 2602 2628 2908 2911 2924 2957 2976 2982 2995 2999", "poses_and_their_eV_above_it_on_the_structures_mesh": [["no bond to the slab", 0.0], ["no bond to the slab", 0.02]], "structure_Å": "C1 0.00 0.00 3.20; H2 -0.28 -0.96 3.66; H3 -0.18 -0.16 2.10; C4 1.46 0.42 3.43; H5 2.13 0.00 2.65; H6 1.82 0.03 4.39; C7 1.47 1.97 3.42; H8 1.84 2.37 4.38; H9 2.12 2.38 2.63; C10 0.00 2.39 3.20; H11 -0.18 2.55 2.10; H12 -0.27 3.35 3.67; C13 -0.84 1.20 3.65; H14 -1.86 1.20 3.23; H15 -0.92 1.20 4.75"}, "run_times": ["a search for a fragment's poses with the learned potential PET-MAD (71 atoms): 608 s on 16 vCPUs (Intel Xeon).", "relaxations with a learned potential, and not DFT (71 atoms): 25 s on one shared H100.", "rev-vdW-DF2 relaxation of a slab, 6 runs (56 to 71 atoms): 27 to 233 s each on 16 vCPUs (AMD EPYC, Intel Xeon).", "rev-vdW-DF2 single point on a slab, with a search for lower electronic states, 3 runs (56 to 71 atoms): 19 to 386 s each on 16 vCPUs (AMD EPYC).", "r²SCAN+rVV10 single point on a slab, with a search for lower electronic states, 2 runs (56 to 71 atoms): 107 to 224 s each on 16 vCPUs (AMD EPYC, Intel Xeon).", "optB88-vdW single point on a slab, with a search for lower electronic states, 2 runs (56 to 71 atoms): 68 to 89 s each on 16 vCPUs (Intel Xeon).", "RPBE single point on a slab, with a search for lower electronic states, 2 runs (56 to 71 atoms): 29 to 70 s each on 16 vCPUs (AMD EPYC, Intel Xeon).", "rev-vdW-DF2 force constants of an adsorbate by finite differences in the DFT code, 3 runs (71 atoms): 318 to 2,656 s each on 16 vCPUs (AMD EPYC, Intel Xeon)."]}